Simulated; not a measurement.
{"formula": "AlNbO4", "space_group": "Pnc2", "property": "relaxed structure and formation energy", "method": {"name": "r²SCAN", "program": "dft", "known_error": "On oxides and halides in our tests, it missed measured formation enthalpies by 0.07 eV per atom and volumes by 1% on average. Its competing phases and elements may have used any of our builds. Put on one zero, their energies agreed within 0.13 meV per atom in nine of ten, but about one magnetic run in fifty ended in another state."}, "notes": ["A learned potential took the relaxation's first steps, and DFT finished it. No distortion of lower symmetry was looked for, except any that an order of spins or orbitals brings, so the crystal may be unstable against one.", "The hull is built from a list of measured and predicted phases of these elements, in the same method. Most of those were relaxed by a learned potential and then loosely by DFT, which in a few left the potential's cell as it was.", "In our tests the cohesive energies of 22 transition metals missed by 0.4 eV per atom on average, and a compound carries its elements' errors in proportion.", "A label such as O1 counts that element's sites, in the structure's order.", "The formation energy is relative to fcc Al, bcc Nb and O₂ molecules.", "In a wide-gap oxide of Ti, V, Nb, Ta, Mo or W, the gap in r²SCAN is typically 0 to 15% below the measured edge of absorption, by our tests."], "structure": {"cell": {"a": 4.82, "b": 4.601, "c": 5.459}, "sites": [["Al", "2a", 0, 0, 0], ["Nb", "2b", 0.5, 0, 0.3577], ["O", "4c", 0.1741, 0.2341, 0.2687], ["O", "4c", 0.3172, 0.7161, 0.544]], "relaxed_in": "r²SCAN", "before_relaxation": {"source": "a guess, made by putting other elements into a known structure and scaling its cell", "space_group": "Pnc2", "cell": {"a": 4.94, "b": 4.608, "c": 5.575}, "sites": [["Al", "2a", 0, 0, 0], ["Nb", "2b", 0.5, 0, 0.3497], ["O", "4c", 0.1769, 0.2272, 0.28], ["O", "4c", 0.3316, 0.7268, 0.5543]]}}, "values": {"formation_energy_eV_per_atom": -3.051, "energy_above_hull_meV_per_atom": 40, "cohesive_energy_eV_per_atom": 6.62, "band_gap_eV": 3.55, "gap_is_direct": false, "least_direct_gap_eV": 3.76, "density_g_per_cm3": 5.04, "volume_Å3_per_atom": 10.09, "magnetic_order": "none", "dimensions_of_bonding": 3, "is_polar": true, "nearest_neighbours_Å": {"Al–O": 1.84, "Nb–O": 1.88}, "neighbours": {"Al": "6 O (2 at 1.84, 2 at 1.95 and 2 at 2.00 Å) [AlO₆ octahedron, angles 81 to 99°]", "Nb": "6 O (2 at 1.88, 2 at 1.97 and 2 at 2.17 Å) [NbO₆ octahedron, uneven bonds, angles 74 to 114°]", "O1": "2 Al at 1.95 and 2.00 Å and 1 Nb at 1.97 Å", "O2": "1 Al at 1.84 Å and 2 Nb at 1.88 and 2.17 Å"}, "shortest_distances_of_other_pairs_Å": {"Al–Nb": 3.1, "Al–Al": 3.57, "Nb–Nb": 3.57}, "lowest_mixture_of_other_formulas": [{"formula": "Nb2O5", "space_group": "C2/c", "share_of_atoms": 0.583, "formation_energy_eV_per_atom": -2.889, "structure_is_from": "the Materials Project"}, {"formula": "Al2O3", "space_group": "R-3c", "share_of_atoms": 0.417, "formation_energy_eV_per_atom": -3.308, "structure_is_from": "the Materials Project"}], "energy_above_that_mixture_meV_per_atom": 13}, "notes_on_the_results": {"notes": ["Through its 6 O, Al shares edges with 2 Nb, and corners with 4 Al (Al–O–Al 129°) and 4 Nb. Through its 6 O, Nb shares edges with 2 Al, and corners with 4 Al and 4 Nb (Nb–O–Nb 124°).", "The crystal lies 40 meV per atom above another structure of this formula, one from the Materials Project in space group C2/m. That structure has a formation energy of −3.091 eV per atom and 11.8 Å³ per atom, and is listed with 12 atoms in its primitive cell. On its own mesh of k-points, that structure's gap is 4.1 eV in r²SCAN.", "No moments survive from a start with parallel spins.", "The band gap is indirect, from Γ to a point near k = (0.27, 0.28, 0.33). The least direct gap lies at a point near k = (0, 0.24, 0). Here k is in the reciprocal axes of the conventional cell."]}, "run_times": {"relaxation_and_ground_state": ["The learned potential PET-MAD, first guess at the structure, which DFT may not use (12 atoms): 16 s on 4 vCPUs (AMD EPYC).", "r²SCAN single point, 2 runs (12 atoms): 10 s (96 k-points, spin-polarised) and 11 s (300 k-points) on 4 vCPUs (AMD EPYC).", "r²SCAN relaxation (12 atoms, 96 k-points, 6 steps): 13 s on 4 vCPUs (AMD EPYC).", "r²SCAN single point with band energies, 3 runs (12 atoms, 96 k-points): from 9 s (bands at 115 k-points) to 11 s (bands at 36 k-points) on 4 vCPUs (AMD EPYC), summing to 30 s.", "Together these used 5.3 vCPU-minutes."]}}